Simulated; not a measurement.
{"formula": "Pd(NO3)2", "space_group": "P2_1/c", "property": "band gap under pressure", "method": {"name": "r²SCAN+rVV10, from cells of slightly less and more volume with the shape and atoms relaxed, at 0 K", "program": "dft", "known_error": "In our tests of r²SCAN on nine mostly stiff crystals without moments, the gap's dE/d ln V was on average 1.0 eV from the measured one and its dE/dP 7 meV per GPa, though a soft crystal's error per GPa can be many times that."}, "notes": ["Its molecules, chains or layers are only weakly bound to one another, so the modulus, and any slope per GPa, is rough.", "The remaining notes are on the crystal's structure and ground state.", "In our tests on compounds of Rh, Ir, Pd, Pt or Au with oxygen or a halogen, the gap in r²SCAN+rVV10 was typically 30 to 50% narrower than HSE06's, which may itself be too wide."], "caution": "Some of these results are doubtful; see the notes after them.", "values": {"gap_slope_with_pressure_meV_per_GPa": -0.5, "gap_slope_with_log_volume_eV": 0.01, "least_direct_gap_slope_with_log_volume_eV": null, "hydrostatic_bulk_modulus_GPa": 26.8}, "structure": {"cell": {"a": 4.61, "b": 5.93, "c": 8.138, "beta": 108.52}, "sites": [["Pd", "2a", 0, 0, 0], ["N", "4e", 0.2938, 0.1848, 0.3279], ["O", "4e", 0.031, 0.1935, 0.2099], ["O", "4e", 0.3315, 0.1919, 0.9614], ["O", "4e", 0.5014, 0.0684, 0.3171]], "relaxed_in": "r²SCAN+rVV10", "starting_structure": "a calculated one from the Materials Project"}, "ground_state": {"method": "r²SCAN+rVV10", "program": "dft", "energy_above_hull_meV_per_atom": 0, "band_gap_eV": 1.84, "magnetic_order": "none"}, "notes_on_the_results": {"notes": ["With 2% less and more volume (steps of 0.02 in ln V), and the shape and atoms relaxed, the pressure changes by +0.59 and −0.48 GPa, which is a bulk modulus of 26.8 GPa. Each 1% of volume changes a by 0.73%, b by 0.14% and c by 0.01%, and the angles too.", "The r²SCAN+rVV10 gap changes by −4 meV when squeezed and by −3 meV when stretched, so dE/d ln V is 0.01 eV and dE/dP is −0.5 meV per GPa. The two sides differ, so that slope is rough.", "The least direct gap changes by 0 meV when squeezed and by −9 meV when stretched. Those make no single slope. The squeezed side alone gives a dE/d ln V of 0.01 eV and the stretched side −0.47, and neither counts as a result.", "A slope of under 1 eV in the volume is within the method's error, so even its sign is unsure."]}, "run_times": {"this_property": ["r²SCAN+rVV10 relaxation in a fixed cell, 7 runs (18 atoms, 200 k-points): from 12 s (1 step) to 51 s (7 steps) on 16 vCPUs (AMD EPYC), summing to 4.2 min.", "r²SCAN+rVV10 single point with band energies, 3 runs (18 atoms, 54 k-points, bands at 69 k-points): 6 to 7 s each on 16 vCPUs (AMD EPYC), summing to 19 s.", "Together these used 71 vCPU-minutes."]}}